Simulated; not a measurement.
{"formula": "Ba5Mg2Sb5F", "space_group": "Cmcm", "property": "band gap under pressure", "method": {"name": "r²SCAN+rVV10, from cells of slightly less and more volume with the shape and atoms relaxed, at 0 K", "program": "dft", "known_error": "In our tests of r²SCAN on nine mostly stiff crystals without moments, the gap's dE/d ln V was on average 1.0 eV from the measured one and its dE/dP 7 meV per GPa, though a soft crystal's error per GPa can be many times that."}, "caution": "Some of these results are doubtful; see the notes after them.", "values": {"gap_slope_with_pressure_meV_per_GPa": -26.5, "gap_slope_with_log_volume_eV": 0.97, "least_direct_gap_slope_with_log_volume_eV": 0.84, "hydrostatic_bulk_modulus_GPa": 36.5}, "structure": {"cell": {"a": 4.954, "b": 23.25, "c": 15.421}, "sites": [["Ba", "4a", 0, 0, 0], ["Ba", "4c", 0, 0.0948, 0.25], ["Ba", "4c", 0, 0.8997, 0.25], ["Ba", "8f", 0, 0.2764, 0.6199], ["Mg", "8f", 0, 0.3657, 0.0894], ["Sb", "4c", 0, 0.293, 0.25], ["Sb", "8f", 0, 0.1493, 0.0052], ["Sb", "8f", 0, 0.4893, 0.1584], ["F", "4c", 0, 0.649, 0.25]], "relaxed_in": "r²SCAN+rVV10", "starting_structure": "a guess, made by putting other elements into another crystal's structure, and relaxing or resizing it with learned potentials"}, "ground_state": {"method": "r²SCAN+rVV10", "program": "dft", "energy_above_hull_meV_per_atom": 0, "band_gap_eV": 0.09, "band_gap_with_spin_orbit_eV": 0.0, "magnetic_order": "none"}, "notes_on_the_results": {"notes": ["With 1% less and more volume (steps of 0.01 in ln V), and the shape and atoms relaxed, the pressure changes by +0.37 and −0.36 GPa, which is a bulk modulus of 36.5 GPa. Each 1% of volume changes a by 0.23%, b by 0.40% and c by 0.37%.", "The r²SCAN+rVV10 gap changes by −10 meV when squeezed and by +10 meV when stretched, so dE/d ln V is 0.97 eV and dE/dP is −26.5 meV per GPa.", "The least direct gap changes by −9 meV when squeezed and by +8 meV when stretched, so its dE/d ln V is 0.84 eV and its dE/dP is −22.9 meV per GPa.", "A slope of under 1 eV in the volume is within the method's error, so even its sign is unsure.", "Spin–orbit coupling closes the gap in r²SCAN+rVV10, so these values, which leave it out, may be far off.", "The remaining notes are on the crystal's structure and ground state.", "In r²SCAN+rVV10, a gap as narrow as this crystal's is often half the real one, or less.", "Spin–orbit coupling takes the ground state's density of states at the Fermi level from 0.00 to 0.02 per eV per atom."]}, "run_times": {"this_property": ["r²SCAN+rVV10 relaxation in a fixed cell, 6 runs (26 atoms, 120 k-points): from 32 s (1 step) to 82 s (4 steps) on 16 vCPUs, summing to 5.8 min.", "r²SCAN+rVV10 single point with band energies, 3 runs (26 atoms, 81 k-points, bands at 69 k-points): 58 s to 2.2 min each on 16 vCPUs (Intel Xeon), summing to 4.4 min.", "Together these used 2.7 vCPU-hours."]}}